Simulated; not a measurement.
{"property": "core-level binding energies and their shifts (XPS)", "surface": "bare α-Al₂O₃(0001)", "species": "SnCl4 (tin tetrachloride), adsorbed whole. 3 of its Cl are each bonded to 1 Al of the surface; its Sn is bonded to 2 O of the surface.", "structure_from": "r²SCAN+rVV10 in our DFT code relaxed it, after a search with a learned potential. It's the lowest structure found in which the adsorbate stays whole, but the search also met a lower product of a reaction. In that functional it lies at -2.45 eV from the clean slab and the free adsorbate.", "series": ["Core levels after adsorption of the compounds MCl4 on bare α-Al₂O₃(0001), changing the central atom M", "Core levels after adsorption of SnCl4 on bare oxides, changing the oxide", "Core levels after adsorption of SnCl4 on α-Al₂O₃(0001), changing how the surface is ended"], "slab": "The slab was cut from the bulk crystal, with 4 Al–O₃–Al layers, of which the lowest is held. Its back is bare and relaxed. Here its cell has 56 Al, 84 O, Sn and 4 Cl in all, on 1.37 nm², which makes 0.73 of the added species per nm².", "definition": "A binding energy is the energy that takes one electron out of that atom's core shell, with the other electrons relaxed and the nuclei held, as in the main line of an X-ray photoelectron spectrum (XPS). It counts from the clean face's vacuum level, with the substrate's own lines held where they are on the clean face, as spectra are aligned in practice. A measured spectrum counts from the sample's Fermi level, and so lies several eV lower, so it's the distances between the lines here, the substrate's included, that compare with one. A shift is this line less the other, so that a positive one is a higher binding energy. Its initial-state part is the change in the depth of the shell's Kohn–Sham level without a hole, and its final-state part is the rest, which is negative where the hole is better screened. Satellites, multiplets and vibrations are left out.", "method": "Plane-wave PAW DFT in VASP 6.6.1, in r²SCAN, HSE06 and PBEsol, all on that one structure, with a cutoff of 450 eV, real-space projectors, Gaussian smearing of 0.05 eV, the Γ point, and the Coulomb kernel cut off across the vacuum. The PAW files are Al_GW, O, Sn_d and Cl_GW. Each energy is the difference of two self-consistent total energies, with and without the hole (ΔSCF). The hole is spherical and has no spin, and the rest of the core is frozen. The runs have no spin. The electron leaves the slab. Our own classical correction turns the thin slab, with a hole in every cell, into a thick solid with one hole. It treats the hole as a charge in a layered dielectric (after Komsa and Pasquarello, Phys. Rev. Lett. 110, 095505, 2013), whose permittivity is the slab's own answer to a field in r²SCAN. With a hole the bands' fillings are held, with few or no empty bands, so VASP's warnings of too few bands and of their order are expected. The energy is minimised until a step gains under 3 meV, or for at most 16 steps (twice, if those still gain over 30), in PBEsol from the ground state's orbitals, and then in each other functional from the last one's. That aims at the state which grows out of the ground state, though where the hole pulls an empty level down, electrons can drift into it. Charges are Bader's, from critic2, and count the hole's own. They're only a rough guide to a shift, since a hole makes its atom's basin swell, and the border between two atoms of one element moves easily. So a species' gain of Bader electrons overstates what the hole draws from the slab, most of all where its atom is bonded to the surface. A bond here is a distance within about 0.4 Å of the sum of two covalent radii.", "scale": "The calculation gives only differences, so each functional is made to match one measured line of each element, which no shift depends on: Sn 3d5/2 at 484.9 eV from the Fermi level in white tin (as given by the X-Ray Data Booklet), with HSE06 made to match r²SCAN on SnMe4 gas instead; Cl 2p3/2 at 207.39 eV in HCl gas (as given by Beach, 1985); O 1s at 539.9 eV in H2O gas (as given by Ozaki et al., 2016); Al 2p3/2 at 72.7 eV from the Fermi level in aluminium (as given by Preobrajenski et al., 2021), with HSE06 made to match r²SCAN on AlCl3 gas instead. ", "known_errors": "Our lab check was on OH, water and small molecules on oxides, half of them on TiO₂. r²SCAN missed 14 measured shifts between two lines of one element in one sample by 0.30 eV on average, or 11% of their mean size (HSE06 by 0.31 eV and PBEsol by 0.29 eV), and by 1.1 at most, and had the right sign in 14 of the 14 of 0.2 eV or more. It missed 4 distances between lines of unlike elements by 0.34 eV on average, or 0.16% (HSE06 by 0.26 eV and PBEsol by 0.53 eV), and by 0.5 at most. That met our own marks. It had no case like this one, with such a species on this sort of substrate, so these values' errors may be larger. The scale of Sn and Al is set in a metallic crystal, and carries over to other materials less well. On such scales r²SCAN's binding energies of gases were off from measurements by -0.1 to +0.1 eV for Sn, -1.2 to -0.3 eV for Ti, -1.1 to -0.3 eV for Cr, +0.3 to +0.4 eV for Fe and +0.2 to +0.9 eV for Co (at most 0.3%), and no other element was tested. A distance between such a line and another element's has that error too, and shifts between like compounds should be surer. On the molecules by which we chose the PAW files, r²SCAN's shifts differed on average from those of all-electron PySCF, whose whole core relaxes, by 0.03 eV for Sn (1%; 5 molecules; 0.17 eV in the final-state part alone), 0.09 eV for Cl (3%; 7 molecules; 0.03 eV in the final-state part alone), 0.03 eV for O (2%; 8 molecules; 0.05 eV in the final-state part alone) and 0.15 eV for Al (6%; 6 molecules; 0.09 eV in the final-state part alone). In tests on a few insulators and semiconductors, a line moved by 0.03 eV on average and 0.16 at most with the holes twice as far apart, at the same coverage (21 holes, in PBEsol); by 0.03 eV on average and 0.10 at most with a thicker slab (9 holes, in PBEsol); by 0.01 eV on average and 0.08 at most with a finer k-mesh (15 holes, in PBEsol); by 0.03 eV on average and 0.13 at most with a cutoff of 600 eV and exact projectors (9 holes, in r²SCAN). Between our thin slabs of one compound, the distance of the substrate's own lines from each other varies by up to about 0.4 eV (0.7 in SrTiO₃). No shift of a surface species from a free molecule was checked against measurements, and such a one also has the error of the face's vacuum level. The lines are for this coverage, and include the field of the species in the other cells. In three PBEsol tests outside metals, a quarter of the coverage moved a line by 0.14 to 0.37 eV, or 14 to 27% of the species' change to the vacuum level. A line also depends on its structure: bonds 0.02 Å shorter moved one molecule's Hf 4f by 0.22 eV.", "doubts_on_the_structure": ["It counts as whole, but has 1 Sn–Cl bond stretched by over 18%, and so has gone part of the way to a reaction."], "substrate": {"about": "Its own lines are of a hole on one atom near the clean slab's middle, which is only 3 Å under its outermost atoms, moved by their initial-state shifts to the mean of that element's atoms there.", "binding_energy_eV": {"Al 2p3/2": {"r²SCAN": 78.69, "HSE06": 78.57, "PBEsol": 78.47}, "O 1s": {"r²SCAN": 535.34, "HSE06": 535.24, "PBEsol": 535.46}}, "electronic_permittivity_in_the_slab's_middle_in_r²SCAN": 3.2, "change_of_the_vacuum_level_from_the_clean_face's_in_r²SCAN_eV": 0.43}, "lines": [{"line": "Sn 3d5/2", "atom": "Sn1", "which_is": "Sn in SnCl4, bonded to 4 Cl, and to 2 O of the surface", "atoms_like_it_with_itself": 1, "bond_lengths_ang": {"Cl": [2.36, 2.48, 2.6, 2.71], "surface O": [2.1, 2.11]}, "height_over_the_clean_face's_outermost_heavy_atom_ang": 1.7, "doubt": "Its energy was slow to settle, probably as electrons drifted into a level that the hole pulls down. So every functional's value may include some or all of that transfer, and a measured line may be split, or lie higher. ", "binding_energy_eV": {"r²SCAN": 493.23, "HSE06": 493.45, "PBEsol": 492.87}, "shifts": [{"from": "free SnCl4's Sn bonded to 4 Cl", "eV": {"r²SCAN": -1.76, "HSE06": -1.61, "PBEsol": -1.85}, "initial-state_part_in_r²SCAN_eV": -0.41, "final-state_part_in_r²SCAN_eV": -1.35}], "in_r²SCAN": {"bader_charge_without_and_with_the_hole_e": [2.2, 2.31], "species'_gain_of_bader_electrons_with_the_hole": 0.45, "correction_for_the_hole's_images_already_included_eV": 2.32}}, {"line": "Cl 2p3/2", "atom": "Cl2", "which_is": "Cl in SnCl4, bonded to Sn, and to Al of the surface", "atoms_like_it_with_itself": 2, "bond_lengths_ang": {"Sn": [2.71], "surface Al": [2.23]}, "height_over_the_clean_face's_outermost_heavy_atom_ang": 2.5, "binding_energy_eV": {"r²SCAN": 204.3, "HSE06": 204.29, "PBEsol": 204.3}, "shifts": [{"from": "free SnCl4's Cl bonded to Sn", "eV": {"r²SCAN": -1.98, "HSE06": -1.99, "PBEsol": -1.96}, "initial-state_part_in_r²SCAN_eV": -1.06, "final-state_part_in_r²SCAN_eV": -0.92}], "in_r²SCAN": {"bader_charge_without_and_with_the_hole_e": [-0.72, 0.01], "species'_gain_of_bader_electrons_with_the_hole": 0.2, "range_of_the_like_atoms'_initial-state_shifts_from_this_one_eV": [0.0, 0.4], "correction_for_the_hole's_images_already_included_eV": 2.46}}, {"line": "Cl 2p3/2", "atom": "Cl3", "which_is": "Cl in SnCl4, bonded to Sn, and to Al of the surface", "atoms_like_it_with_itself": 1, "bond_lengths_ang": {"Sn": [2.48], "surface Al": [2.42]}, "height_over_the_clean_face's_outermost_heavy_atom_ang": 2.6, "binding_energy_eV": {"r²SCAN": 205.13, "HSE06": 205.17, "PBEsol": 205.06}, "shifts": [{"from": "free SnCl4's Cl bonded to Sn", "eV": {"r²SCAN": -1.14, "HSE06": -1.11, "PBEsol": -1.21}, "initial-state_part_in_r²SCAN_eV": 0.02, "final-state_part_in_r²SCAN_eV": -1.16}], "in_r²SCAN": {"bader_charge_without_and_with_the_hole_e": [-0.62, 0.04], "species'_gain_of_bader_electrons_with_the_hole": 0.25, "correction_for_the_hole's_images_already_included_eV": 2.44}}, {"line": "Cl 2p3/2", "atom": "Cl4", "which_is": "Cl in SnCl4, bonded to Sn", "atoms_like_it_with_itself": 1, "bond_lengths_ang": {"Sn": [2.36]}, "height_over_the_clean_face's_outermost_heavy_atom_ang": 3.0, "doubt": "Its energy was slow to settle, probably as electrons drifted into a level that the hole pulls down. So every functional's value may include some or all of that transfer, and a measured line may be split, or lie higher. ", "binding_energy_eV": {"r²SCAN": 203.84, "HSE06": 203.88, "PBEsol": 203.82}, "shifts": [{"from": "free SnCl4's Cl bonded to Sn", "eV": {"r²SCAN": -2.44, "HSE06": -2.4, "PBEsol": -2.44}, "initial-state_part_in_r²SCAN_eV": -1.24, "final-state_part_in_r²SCAN_eV": -1.2}], "in_r²SCAN": {"bader_charge_without_and_with_the_hole_e": [-0.51, 0.09], "species'_gain_of_bader_electrons_with_the_hole": 0.25, "correction_for_the_hole's_images_already_included_eV": 2.48}}, {"line": "O 1s", "atom": "O5", "which_is": "surface O bonded to 2 Al, and to Sn of the species", "atoms_like_it_with_itself": 1, "bond_lengths_ang": {"Al": [1.8, 1.88], "species Sn": [2.11]}, "height_over_the_clean_face's_outermost_heavy_atom_ang": 0.1, "binding_energy_eV": {"r²SCAN": 536.03, "HSE06": 535.98, "PBEsol": 536.11}, "shifts": [{"from": "the substrate's own line", "eV": {"r²SCAN": 0.69, "HSE06": 0.75, "PBEsol": 0.64}, "initial-state_part_in_r²SCAN_eV": 1.03, "final-state_part_in_r²SCAN_eV": -0.34}], "in_r²SCAN": {"bader_charge_without_and_with_the_hole_e": [-1.51, -0.92], "correction_for_the_hole's_images_already_included_eV": 2.28}}, {"line": "Al 2p3/2", "atom": "Al6", "which_is": "surface Al bonded to 3 O, and to Cl of the species", "atoms_like_it_with_itself": 3, "bond_lengths_ang": {"O": [1.69, 1.7, 1.79], "species Cl": [2.26]}, "height_over_the_clean_face's_outermost_heavy_atom_ang": 0.4, "binding_energy_eV": {"r²SCAN": 78.97, "HSE06": 78.91, "PBEsol": 78.81}, "shifts": [{"from": "the substrate's own line", "eV": {"r²SCAN": 0.28, "HSE06": 0.33, "PBEsol": 0.33}, "initial-state_part_in_r²SCAN_eV": 0.05, "final-state_part_in_r²SCAN_eV": 0.23}], "in_r²SCAN": {"bader_charge_without_and_with_the_hole_e": [2.46, 2.88], "range_of_the_like_atoms'_initial-state_shifts_from_this_one_eV": [-0.04, 0.03], "correction_for_the_hole's_images_already_included_eV": 2.28}}, {"line": "O 1s", "atom": "O7", "which_is": "surface O bonded to 3 Al, and to Sn of the species", "atoms_like_it_with_itself": 1, "bond_lengths_ang": {"Al": [1.79, 1.92, 2.12], "species Sn": [2.1]}, "height_over_the_clean_face's_outermost_heavy_atom_ang": 0.0, "binding_energy_eV": {"r²SCAN": 536.29, "HSE06": 536.23, "PBEsol": 536.36}, "shifts": [{"from": "the substrate's own line", "eV": {"r²SCAN": 0.95, "HSE06": 0.99, "PBEsol": 0.89}, "initial-state_part_in_r²SCAN_eV": 1.19, "final-state_part_in_r²SCAN_eV": -0.24}], "in_r²SCAN": {"bader_charge_without_and_with_the_hole_e": [-1.53, -0.92], "correction_for_the_hole's_images_already_included_eV": 2.27}}], "agreement_of_the_functionals": {"shifts_whose_sign_they_agree_on": 7, "shifts_whose_sign_they_disagree_on": 0, "their_mean_span": "0.10 eV, or 7% of the shifts' mean size"}, "clean_face's_top_atoms'_binding_energies_in_r²SCAN_eV": ["Al bonded to 3 O, 0.0 Å deep: 79.04", "O bonded to 3 Al, 0.1 Å deep: 535.48", "Al bonded to 6 O, 1.0 Å deep: 78.19", "Al bonded to 6 O, 1.3 Å deep: 78.65"], "structure": {"about": "In Å, with z along the outward normal. The atoms with lines are numbered, and the rest of the species and the slab's nearest atoms follow.", "cell_ang": [[12.576, 0.0, 0.0], [-6.288, 10.891, 0.0], [0.0, 0.0, 20.0]], "atoms": ["Sn1 0.00 0.00 0.00", "Cl2 -2.18 -1.39 0.82", "Cl3 1.42 -1.85 0.84", "Cl4 -1.22 1.57 1.27", "O5 -0.69 -1.16 -1.62", "Al6 1.47 2.35 -1.33", "O7 0.14 1.22 -1.70", "Cl 1.89 1.61 0.76", "O 2.89 1.71 -1.99", "O 1.05 3.92 -1.86", "Al -2.44 -0.87 -1.33", "Al 0.43 -0.29 -2.85", "Al -1.43 1.76 -3.03", "Al -0.47 -2.97 -3.11", "Al 2.16 -2.36 -1.41", "O 1.88 -0.71 -1.87", "O -1.60 3.21 -1.86", "O -2.54 0.77 -1.87", "O -0.97 0.19 -3.98", "O 0.90 -3.40 -1.93", "O 1.51 0.65 -4.04", "O -1.64 -3.79 -1.89", "O 0.65 -1.75 -4.02", "O -0.21 2.88 -3.99", "Al 4.02 2.82 -2.78", "O 3.62 4.33 -1.88", "O -2.04 -2.43 -4.00", "O -3.62 -1.91 -1.94", "Al -0.47 4.33 -2.71", "O 2.63 3.31 -4.06", "Al 2.21 4.86 -3.02", "Al 3.11 0.22 -3.04"]}, "run_times": ["the ground state of a slab in VASP, in PBEsol and then r²SCAN and then HSE06, with its answer to a field (145 atoms): 1,744 s on 16 vCPUs (AMD EPYC).", "a core hole of a slab in VASP, in PBEsol and then r²SCAN and then HSE06, 7 runs (145 atoms): 1,024 to 2,434 s each on 16 vCPUs (AMD EPYC, Intel Xeon)."]}